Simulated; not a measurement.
{"formula": "Y2InGa", "space_group": "P4/mmm", "property": "Bader charges", "method": {"name": "r²SCAN, with Bader's analysis of the density", "program": "our DFT code", "known_error": "In our tests on over 100 crystals, our DFT code's and VASP's mean charges of an element differed by 0.01 e in the median, and by about 0.3 e at most, in perchlorates, where our DFT code's match a calculation with all the electrons."}, "notes": ["A Bader charge is not an oxidation state: in a salt it's usually smaller, and in an alloy it also counts how the atoms share the space.", "Our own script averages the atoms' charges, and gives any maximum of the density on a bond between two like atoms of a non-metal or metalloid to those atoms.", "Electrons between the atoms, as in an electride, count as an atom's unless the density has a maximum there."], "structure": {"cell": {"a": 3.461, "c": 8.186}, "sites": [["Y", "2g", 0, 0, 0.2672], ["In", "1c", 0.5, 0.5, 0], ["Ga", "1d", 0.5, 0.5, 0.5]], "relaxed_in": "r²SCAN", "starting_structure": "a calculated one from the Alexandria database"}, "values": {"mean_charges_e": {"Y": 1.41, "In": -1.29, "Ga": -1.53}, "mean_basin_volumes_Å3": {"Y": 17.9, "In": 33.2, "Ga": 29.0}}, "ground_state": {"method": "r²SCAN", "program": "our DFT code", "energy_above_hull_meV_per_atom": 75, "magnetic_order": "none"}, "run_times": {"this_property": ["Our DFT code, r²SCAN single point with Bader charges (4 atoms, 2,250 k-points): 17 s on 4 vCPUs (AMD EPYC)."]}}